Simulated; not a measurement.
{"formula": "NaPaBrCl4", "space_group": "C2/m", "property": "electric field gradients and quadrupole couplings", "method": {"name": "r²SCAN+rVV10", "program": "dft", "known_error": "In our tests on 74 crystals, none a known magnet or with a U, 83 quadrupole couplings lay typically 10% from the measured ones, but small ones can be far off, and in four salts with nearly degenerate d orbitals Fe's Mössbauer splittings were mostly 1.6 to 3 times too large."}, "notes": ["The gradients are for atoms at rest. Vzz is the tensor's principal value of largest size. A coupling is the size of eQVzz/h, for the isotope's tabulated quadrupole moment Q (Stone, IAEA, INDC(NDS)-0833, 2021). A site's number counts its element's sites in the structure's order.", "Spin–orbit coupling is left out, which can move the gradients at and beside Pa. In our tests it moved some heavy elements' by next to nothing, and Bi's in Bi₂Se₃ by over half.", "The gradients are those of the magnetic state, whose order, uneven filling of the orbitals or slight distortion can give a site a gradient or an asymmetry that the structure's symmetry forbids. Where it makes a site's atoms differ, the largest is given. An NQR line leaves out the hyperfine field of that order, which would split it.", "The remaining notes are on the crystal's structure and ground state.", "Few compounds of Pa have been made, so a missing competing phase is likelier than usual.", "A partly filled 5f shell has several states in r²SCAN, and a calculation can end in one that is up to 0.1 eV per atom above the lowest, with another gap and another ranking of the magnetic orders.", "r²SCAN puts the filled 5f levels of protactinium too high and the empty ones too low, so the real gap may be much wider than r²SCAN's, as it was by 1.5 to 2 eV in our tests of three dioxides.", "With spin–orbit coupling a gap in r²SCAN+rVV10 is usually too narrow, so it needn't be nearer the real one than the gap without.", "r²SCAN+rVV10 can choose the wrong magnetic order, or give one to a crystal that really has none."], "caution": "Some of these results are doubtful; see the notes after them.", "structure": {"cell": {"a": 12.119, "b": 8.846, "c": 9.034, "beta": 106.12}, "sites": [["Na", "4i", 0.118, 0, 0.3803], ["Pa", "4i", 0.3473, 0, 0.801], ["Br", "4i", 0.4046, 0, 0.1352], ["Cl", "4i", 0.1189, 0, 0.6947], ["Cl", "4i", 0.3512, 0, 0.5157], ["Cl", "8j", 0.1449, 0.2072, 0.1734]], "relaxed_in": "r²SCAN+rVV10", "starting_structure": "a calculated one from the Alexandria database"}, "values": {"sites": {"Na": {"Vzz_1e21_V_per_m2": 0.54, "asymmetry": 0.08, "isotope": "23Na", "quadrupole_coupling_size_MHz": 1.37, "highest_NQR_line_MHz": 0.684}, "Pa": {"Vzz_1e21_V_per_m2": null}, "Br": {"Vzz_1e21_V_per_m2": -12.7, "asymmetry": 0.41, "isotope": "79Br", "quadrupole_coupling_size_MHz": 94.4, "highest_NQR_line_MHz": 48.5}, "Cl1": {"Vzz_1e21_V_per_m2": 4.45, "asymmetry": 0.7, "Vzz_axis": "along its bonds to Na and Pa", "isotope": "35Cl", "quadrupole_coupling_size_MHz": 8.78, "highest_NQR_line_MHz": 4.73}, "Cl2": {"Vzz_1e21_V_per_m2": 2.1, "asymmetry": 0.48, "Vzz_axis": "towards a neighbouring Pa", "isotope": "35Cl", "quadrupole_coupling_size_MHz": 4.15, "highest_NQR_line_MHz": 2.16}, "Cl3": {"Vzz_1e21_V_per_m2": 2.94, "asymmetry": 0.67, "Vzz_axis": "at 14° to its shortest bond (to Pa)", "isotope": "35Cl", "quadrupole_coupling_size_MHz": 5.81, "highest_NQR_line_MHz": 3.12}}}, "ground_state": {"method": "r²SCAN+rVV10", "program": "dft", "energy_above_hull_meV_per_atom": 78, "magnetic_order": "antiferromagnetic", "kind_of_order_is_decided_in_this_method": false}, "notes_on_the_results": {"notes": ["In 10²¹ V/m², Vzz comes out as −24.6 (asymmetry 0.98) at Pa. That isn't given as a value, since the f shell may be partly filled, and this calculation can't be relied on for which of its orbitals are filled.", "By Löwdin's projections, Cl1's p orbital along the axis of Vzz holds 1.76 electrons, and the two across it 1.86 each on average; Cl2's p orbital along the axis of Vzz holds 1.74 electrons, and the two across it 1.83 each on average; Cl3's p orbital along the axis of Vzz holds 1.75 electrons, and the two across it 1.83 each on average. These counts move charge from anions to cations, so they compare only between sites with like neighbours, and to about 0.03 electron. In our tests an imbalance of under 0.2 electron followed the gradient poorly.", "Where the asymmetry is near 1, Vzz's sign and axis say little.", "The remaining notes are on the crystal's structure and ground state.", "The crystal's relaxation moved far from the starting structure.", "The ground state's moments on protactinium are the spins alone, without the orbital moments that spin–orbit coupling brings. The real moments on protactinium, and their order, may be quite different, or they may vanish.", "The magnetic order is undecided, since the lowest states are too close to rank with confidence.", "The gap depends on the order: in r²SCAN+rVV10 and on the same k-points, another state, with a net moment of 1.0 μB per formula unit, has a gap that is 0.20 eV narrower."]}, "run_times": {"this_property": ["r²SCAN+rVV10 single point with electric field gradients (14 atoms, 84 k-points, spin-polarised): 2.1 min on 16 vCPUs (Intel Xeon).", "r²SCAN+rVV10 single point (14 atoms, 84 k-points, spin-polarised): 50 s on 16 vCPUs (AMD EPYC).", "Together these used 47 vCPU-minutes."]}}